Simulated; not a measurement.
{"step": "Al(N(CH3)2)2(acac)* → Al(N(CH3)2)(acac)* + N(CH3)2*", "abbreviations": {"acac": "acetylacetonate, C5H7O2"}, "face": "CoAl(110)", "about": "Part of a network of reactions for the thermal atomic layer deposition of CoAl on itself. The slab was cut from the crystal at rev-vdW-DF2's lattice (a = 2.839 Å), and is 6.2 Å thick, with its lowest 50% of atoms held and Al and Co outermost. It's the face that NiAl and RhAl have lowest in rev-vdW-DF2, and its surface energy is 5% above that of CoAl's own lowest, (210), at the middle of the film's range of chemical potentials. In rev-vdW-DF2's tests of this slab with Cl, CO and an adatom, a finer k-mesh than the energies' moved an energy of adsorption by up to 0.02 eV (0.8%), a wider cell (where the site was the same) by 0.006 eV (0.3%), and more held layers by 0.04 eV (1.9%), where the percentages are of those energies' mean size. The clean slab has no moment in rev-vdW-DF2, but r²SCAN+rVV10 has a magnetic state that is 41 meV an atom lower, which isn't used.", "method": "Plane-wave PAW DFT in our DFT code. rev-vdW-DF2 made the structures and vibrations, from starts that learned potentials proposed, and r²SCAN+rVV10, optB88-vdW and RPBE are single points on those structures. optB88-vdW is close kin to rev-vdW-DF2, so their agreement shows little, and RPBE has no dispersion, so it binds large fragments too weakly. A star marks what is adsorbed. Each fragment is alone in its cell on a clean face, where a film that grows is crowded and rough. Energies are electronic, with no zero-point energy unless they say so. The slab is Al56Co56, with its lowest 56 atoms held, in a cell of 1.60 nm² by 25 Å, with a dipole correction. Its k-mesh is 2×2 shifted for structures and 2×2 shifted for energies, which are extrapolated from a Gaussian smearing of 0.2 eV. Each energy had a search for lower electronic states. rev-vdW-DF2's also tested for a magnet, and the other methods have spin only where it found one. Wavenumbers are with the slab held still, so by the reduced mass the stretch of a bond to one of its atoms is too low, by up to about half where that atom is much the lighter. Reactants and products are each at their lowest found, and apart, from runs that aren't among those timed here. Free molecules and solids were relaxed in rev-vdW-DF2 too, in cells and meshes of their own, and each method has one cutoff for them and the slab. Atoms count as bonded within 1.22 times the sum of their covalent radii plus 0.1 Å, and hollows of different stacking aren't told apart.", "search": "The learned potential PET-MAD began 18 scans and 40 guesses with the bonds half made, and refined the lowest, which it also tried at 24 other places. Another learned potential climbed from 32 copies of the lowest tops. DFT tried 3 of the lowest paths, and a lower one may exist. Moves between sites and conformers are taken to be faster than the step. One calculator jumped between all these structures, which is the likely cause of any warning on its trajectory's energy.", "known_errors": ["Against 15 barriers of small molecules on Ru, Rh, Ir and NiAl, derived from measurements (three are those of functionals that match molecular beams, one of them RPBE), the mean absolute error was 0.41 eV (46% of the mean size) in rev-vdW-DF2, 0.50 (55%) in r²SCAN+rVV10, 0.35 (39%) in optB88-vdW and 0.16 (18%) in RPBE. On average rev-vdW-DF2 put the 7 from the gas 0.56 eV (77%) too low, the 5 splittings on the surface 0.29 eV (31%) too low and the 3 recombinations 0.28 eV (22%) too high. In rev-vdW-DF2, 29 differences between them of over 0.2 eV (0.87 on average) were 58% off, and 86% had the right sign. So rev-vdW-DF2 missed our pass mark (0.2 eV and 25%, with differences under 50% off and 85% right in sign). RPBE met it. Trends between faces are barely tested. No measured case had a halogen, a precursor or a large ligand, or was on Mo or a silicide.", "In all 26 whole reactions that were checked against tabulated enthalpies (of metal halides, carbonyls and RuO₄), all four methods put the way from the gaseous precursor to the film too far uphill, by a mean 1.6 to 1.9 eV a molecule (47% to 57% of the mean size). Their spread doesn't show this error, and how it's shared among the steps is unknown.", "A random 162 steps were searched again on PET-MAD alone, about three times as hard and from another seed. In rev-vdW-DF2 its top was over 0.1 eV lower (about 14% of a typical barrier) in 24, and that much higher in 11. Only 10 of the lower ones were converged saddles that lead to the products, and those were at most 0.5 eV lower.", "As a test of the program alone, VASP made r²SCAN+rVV10 single points on the same structures for 1099 steps of smaller fragments without spin. Its barriers differed from our DFT code's by a mean 0.004 eV (0.6% of their mean size), and by at most 0.03."], "outcome": "The top is a saddle that was converged on DFT's forces, with a negative curvature along its mode. DFT relaxations from its two sides gave the structures before and after it. Those could stop at 0.05 eV/Å, so either may be a shelf and no true minimum.", "top_above_the_reactants_eV": {"rev-vdW-DF2": 0.95, "r²SCAN+rVV10": 1.13, "optB88-vdW": 1.01, "RPBE": 0.94, "range": "0.19 eV, 19% of their mean size (0.18 eV without RPBE)"}, "top_above_the_free_molecule_eV": {"rev-vdW-DF2": -1.64, "r²SCAN+rVV10": -1.86, "optB88-vdW": -1.57, "RPBE": 1.26, "range": "3.12 eV, 197% of their mean size (0.29 eV without RPBE)", "signs": "differ, but only by RPBE's"}, "reaction_energy_eV": {"rev-vdW-DF2": -0.16, "r²SCAN+rVV10": -0.09, "optB88-vdW": -0.21, "RPBE": -0.93, "range": "0.84 eV, 242% of their mean size (0.12 eV without RPBE)", "signs": "agree"}, "rates": {"about": "By transition-state theory, at kT/h over the highest in free energy of the top and the two sides, with no tunnelling, diffusion or count of equivalent paths. Where two fragments meet, a constant is per site, and is to be multiplied by both coverages. The adsorbate's atoms vibrate harmonically on a rigid slab, with imaginary modes and those under 50 cm⁻¹ raised to that, which understates the entropy of what is loosely bound.", "°C": [200, 300, 400], "forward": {"rev-vdW-DF2_zero_point_change_to_the_top_eV": -0.09, "rev-vdW-DF2_prefactor_over_the_top_at_300_°C_per_s": "3.5e+13", "log10_rate_constant_per_s": {"rev-vdW-DF2": [4.3, 6.0, 7.2], "r²SCAN+rVV10": [2.4, 4.4, 5.8], "optB88-vdW": [3.7, 5.5, 6.7], "RPBE": [4.4, 6.1, 7.3], "range": [2.0, 1.7, 1.5], "range_without_RPBE": [1.9, 1.6, 1.4]}}, "backward": {"rev-vdW-DF2_zero_point_change_to_the_top_eV": -0.09, "rev-vdW-DF2_prefactor_over_the_top_at_300_°C_per_s": "3.8e+11", "log10_rate_constant_per_s": {"rev-vdW-DF2": [0.6, 2.5, 3.9], "r²SCAN+rVV10": [-0.5, 1.6, 3.1], "optB88-vdW": [-0.5, 1.6, 3.1], "RPBE": [-7.4, -4.1, -1.8], "range": [8.0, 6.6, 5.7], "range_without_RPBE": [1.1, 0.9, 0.8]}}, "from_the_gas": {"about": "Of an ideal gas that is trapped at every collision, and then either leaves or takes this step, on 15 sites a nm².", "collisions_per_site_and_s_at_10_Pa": [5500.0, 5000.0, 4600.0], "log10_chance_per_collision": {"rev-vdW-DF2": [0.0, 0.0, 0.0], "r²SCAN+rVV10": [0.0, 0.0, 0.0], "optB88-vdW": [0.0, 0.0, 0.0], "RPBE": [-21.7, -19.4, -17.8], "range": [21.7, 19.4, 17.8], "range_without_RPBE": [0.0, 0.0, 0.0]}}}, "in_rev-vdW-DF2": {"apart": {"Al(N(CH3)2)2(acac)*": "Al to 1 Al; C to 1 Co (×2); O to 1 Al (×2); C to 1 Al and 1 Co; N to 1 Co", "Al(N(CH3)2)(acac)*": "Al to 1 Al and 1 Co; N to 1 Al", "N(CH3)2*": "N to 1 Al and 1 Co; H to 1 Co"}, "along_the_path": {"before": {"eV_against_the_top_on_the_structures_mesh": -0.31, "parting_Al1–N20_Å": 1.97, "bonded": "Al to 1 Al and 2 Co; C to 1 Al and 1 Co; O to 1 Al (×2); C to 1 Co (×2); N to 1 Co"}, "top": {"eV_against_the_top_on_the_structures_mesh": 0.0, "parting_Al1–N20_Å": 2.52, "bonded": "Al to 2 Al and 1 Co; C to 1 Al and 1 Co; O to 1 Al (×2); C to 1 Co (×2); N to 1 Co"}, "after": {"eV_against_the_top_on_the_structures_mesh": -0.27, "parting_Al1–N20_Å": 3.57, "bonded": "Al to 2 Al and 1 Co; C to 1 Al and 1 Co; O to 1 Al (×2); C to 1 Co (×2); N to 1 Co"}}, "at_the_top": {"bonds_to_the_slab_Å": {"Al1–Co(s)": [2.4], "Al1–Al(s)": [2.76, 2.82], "C6–Co(s)": [2.11], "C6–Al(s)": [2.45], "O7–Al(s)": [1.84], "C8–Co(s)": [2.11], "C10–Co(s)": [2.03], "O15–Al(s)": [1.95], "N20–Co(s)": [1.98]}, "own_bonds_Å": {"C2–C6": 1.52, "Al1–O7": 2.07, "C6–O7": 1.43, "C6–C8": 1.47, "C8–C10": 1.44, "C10–C11": 1.51, "Al1–O15": 1.86, "C10–O15": 1.43, "C16–N20": 1.47, "N20–C21": 1.47, "Al1–N29": 1.81, "C25–N29": 1.45, "N29–C30": 1.44}, "bader_charge_e": -1.13, "bader_charges_e": {"Al1": 2.27, "C2": 0.04, "C6": 0.29, "O7": -1.36, "C8": -0.15, "C10": 0.33, "C11": 0.03, "O15": -1.4, "C16": 0.31, "N20": -1.04, "C21": 0.31, "C25": 0.36, "N29": -1.35, "C30": 0.36}, "work_function_eV": {"clean": 5.01, "with_it": 4.39}, "d_band_centre_of_the_bonded_atoms_when_clean_eV": -0.72, "largest_move_of_a_slab_atom_Å": 0.26, "wavenumbers_cm-1": "168i 42 55 67 84 96 110 132 155 159 168 179 191 195 218 229 238 247 258 267 279 293 302 309 330 339 346 361 372 383 393 439 491 518 527 568 618 657 763 780 888 908 932 968 990 996 1001 1011 1023 1045 1055 1069 1071 1101 1108 1112 1167 1168 1173 1216 1241 1345 1351 1369 1369 1384 1392 1397 1405 1410 1412 1415 1419 1419 1421 1422 1425 1436 1444 1462 2821 2828 2837 2849 2855 2860 2880 2888 2896 2902 2931 2934 2961 2969 2979 2986 2988 2991 3023", "structure_Å": "Al1 0.00 0.00 2.02; C2 -4.08 0.46 2.94; H3 -4.47 -0.55 2.79; H4 -3.54 0.49 3.91; H5 -4.94 1.15 3.00; C6 -3.14 0.86 1.83; O7 -2.04 -0.06 1.72; C8 -2.66 2.26 1.87; H9 -3.36 2.95 2.34; C10 -1.29 2.72 1.87; C11 -0.97 3.94 2.70; H12 -0.78 3.63 3.74; H13 -1.79 4.68 2.70; H14 -0.05 4.45 2.33; O15 -0.17 1.85 1.90; C16 2.58 1.99 2.83; H17 3.65 2.26 2.90; H18 2.21 1.80 3.85; H19 2.03 2.84 2.42; N20 2.39 0.78 2.01; C21 3.10 -0.29 2.71; H22 2.87 -1.29 2.29; H23 2.78 -0.32 3.77; H24 4.20 -0.17 2.68; C25 -0.46 0.01 4.83; H26 -1.36 -0.50 5.23; H27 0.26 0.10 5.66; H28 -0.76 1.03 4.54; N29 0.10 -0.69 3.70; C30 0.48 -2.05 4.02; H31 -0.38 -2.64 4.39; H32 0.88 -2.57 3.13; H33 1.27 -2.08 4.80; Al(s) 0.37 1.88 0.03; Al(s) -1.85 0.09 -0.10; Co(s) 0.43 -0.65 -0.25; Co(s) -4.13 1.08 -0.03; Co(s) -1.98 2.82 -0.04; Co(s) 2.69 0.99 0.06"}}, "notes": ["Whatever has over nine atoms other than H is in a wider cell than the rest. Each energy is taken against its own cell's clean slab.", "In RPBE the reactant lies above the free molecule at this structure, so that method's rates here mean little.", "No barrier was sought between the gas and its adsorbed state."], "doubts": ["Some of these results are doubtful; see the notes after them."], "notes_on_the_results": {"doubts": ["The top had the program's warning on its electronic state: unconfirmed nonmagnetic state."]}, "run_times": ["a search for a fragment's poses with the learned potential PET-MAD (145 atoms): 1,100 s on 16 vCPUs (AMD EPYC).", "a search for a step's saddles with the learned potential PET-MAD (145 atoms): 1,803 s on 16 vCPUs (AMD EPYC).", "rev-vdW-DF2 search for a saddle and its ends in our DFT code, with the learned potential PET-MAD choosing the steps, 2 runs (145 atoms): 1,128 to 1,884 s each on 16 vCPUs (AMD EPYC, Intel Xeon).", "rev-vdW-DF2 relaxation of a slab in our DFT code (112 atoms): 90 s on 16 vCPUs (AMD EPYC).", "rev-vdW-DF2 single point on a slab in our DFT code, with a search for lower electronic states, 3 runs (112 to 145 atoms): 39 to 1,787 s each on 16 vCPUs (AMD EPYC).", "r²SCAN+rVV10 single point on a slab in our DFT code, with a search for lower electronic states, 2 runs (112 to 145 atoms): 229 to 370 s each on 16 vCPUs (AMD EPYC, Intel Xeon).", "optB88-vdW single point on a slab in our DFT code, with a search for lower electronic states, 2 runs (112 to 145 atoms): 50 to 59 s each on 16 vCPUs (AMD EPYC).", "RPBE single point on a slab in our DFT code, with a search for lower electronic states, 2 runs (112 to 145 atoms): 37 to 144 s each on 16 vCPUs (AMD EPYC, Intel Xeon).", "searches for saddles and their ends with a learned potential, and not DFT (145 atoms): 12 s on one shared H100.", "rev-vdW-DF2 force constants of an adsorbate by finite differences in our DFT code, 6 runs (145 atoms): 719 to 2,812 s each on 16 vCPUs (AMD EPYC, Intel Xeon)."]}